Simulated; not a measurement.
{"formula": "ZnSc2(SeO3)4", "space_group": "Pc", "property": "band gap under pressure", "method": {"name": "r²SCAN, from cells of slightly less and more volume with the shape and atoms relaxed, at 0 K", "program": "dft", "known_error": "In our tests of r²SCAN on nine mostly stiff crystals without moments, the gap's dE/d ln V was on average 1.0 eV from the measured one and its dE/dP 7 meV per GPa, though a soft crystal's error per GPa can be many times that."}, "notes": ["The remaining notes are on the crystal's structure and ground state.", "The gap in r²SCAN is typically 20 to 30% too narrow, by our tests."], "caution": "Some of these results are doubtful; see the notes after them.", "values": {"gap_slope_with_pressure_meV_per_GPa": -6.5, "gap_slope_with_log_volume_eV": 0.26, "least_direct_gap_slope_with_log_volume_eV": -0.03, "hydrostatic_bulk_modulus_GPa": 39.8}, "structure": {"cell": {"a": 8.426, "b": 8.253, "c": 8.334, "beta": 93.22}, "sites": [["Zn", "2a", 0.0007, 0.1003, 0.002], ["Sc", "2a", 0.1553, 0.2647, 0.4084], ["Sc", "2a", 0.6503, 0.2318, 0.9068], ["Se", "2a", 0.333, 0.0628, 0.1166], ["Se", "2a", 0.4802, 0.4457, 0.5841], ["Se", "2a", 0.7532, 0.177, 0.3171], ["Se", "2a", 0.9581, 0.3957, 0.7093], ["O", "2a", 0.0243, 0.4612, 0.3414], ["O", "2a", 0.128, 0.3111, 0.6525], ["O", "2a", 0.1736, 0.1847, 0.166], ["O", "2a", 0.2198, 0.0187, 0.4589], ["O", "2a", 0.3821, 0.3435, 0.4299], ["O", "2a", 0.444, 0.1978, 0.0252], ["O", "2a", 0.5802, 0.289, 0.6758], ["O", "2a", 0.629, 0.4671, 0.9847], ["O", "2a", 0.6419, 0.0136, 0.3429], ["O", "2a", 0.8028, 0.1578, 0.1191], ["O", "2a", 0.8955, 0.2502, 0.842], ["O", "2a", 0.9319, 0.1222, 0.4137]], "relaxed_in": "r²SCAN", "starting_structure": "a guess, made by putting other elements into another crystal's structure, and relaxing or resizing it with learned potentials"}, "ground_state": {"method": "r²SCAN", "program": "dft", "energy_above_hull_meV_per_atom": 0, "band_gap_eV": 4.56, "magnetic_order": "none"}, "notes_on_the_results": {"notes": ["With 2% less and more volume (steps of 0.02 in ln V), and the shape and atoms relaxed, the pressure changes by +0.82 and −0.77 GPa, which is a bulk modulus of 39.8 GPa. Each 1% of volume changes a by 0.20%, b by 0.37% and c by 0.43%, and the angles too.", "The r²SCAN gap changes by −9 meV when squeezed and by +2 meV when stretched, so dE/d ln V is 0.26 eV and dE/dP is −6.5 meV per GPa. The two sides differ, so that slope is rough.", "The least direct gap changes by −1 meV when squeezed and by −2 meV when stretched, so its dE/d ln V is −0.03 eV and its dE/dP is 0.8 meV per GPa. The two sides differ, so that slope is rough.", "A slope of under 1 eV in the volume is within the method's error, so even its sign is unsure."]}, "run_times": {"this_property": ["r²SCAN relaxation in a fixed cell, 7 runs (38 atoms, 72 k-points): from 1.8 min to 3.3 min (both of those: 4 steps) on 16 vCPUs (Intel Xeon), summing to 19 min.", "r²SCAN single point with band energies, 3 runs (38 atoms, 3×3×3 k-mesh, bands at 49 k-points): 27 to 35 s each on 16 vCPUs, summing to 89 s.", "Together these used 5.4 vCPU-hours."]}}